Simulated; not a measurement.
{"formula": "Sc2HfIr3Ge3", "space_group": "Amm2", "property": "optical response and colour of a metal", "method": {"name": "r²SCAN", "program": "dft", "known_error": "In our tests on 21 metals, its reflectance near 633 nm missed the measured one by 4 percentage points in the median, but by 19 to 28 in copper, TiN and AuAl₂, and in an earlier test by 38 in VN."}, "notes": ["The spectrum is that of independent particles, without local fields or spin–orbit coupling. The free electrons' damping isn't calculated, but taken as 0.1 eV. The transitions between bands are smeared by 0.1 eV, and their lifetimes, which would smooth peaks and dips, are left out.", "A reflectance is a flat surface's at normal incidence, and the colour is that of its mirror reflection in daylight. They and ε are means over polarisations. The film is free-standing and has that mean ε, and the sunlight is AM1.5G. The sphere is far smaller than the wavelength, and a value for a range is a mean over photon energy. The dip is the lowest clear local minimum from 390 to 750 nm, and its place is only rough.", "The lowest plasmon is taken as the first energy at which ε₁ rises through zero with an ε₂ under 2, or under 5 if that zero is sharp. The strongest peak of energy loss can lie far higher. Over 8 eV ε₁ often grazes zero, so the plasmon can be many eV wide, and another zero could have counted. Its energy hasn't been tested against measurement."], "structure": {"cell": {"a": 3.92, "b": 11.423, "c": 6.587}, "sites": [["Sc", "4d", 0, 0.2122, 0], ["Hf", "2a", 0, 0, 0.3632], ["Ir", "2b", 0.5, 0, 0.0356], ["Ir", "4e", 0.5, 0.1213, 0.6631], ["Ge", "2a", 0, 0, 0.7911], ["Ge", "4e", 0.5, 0.1685, 0.2873]], "relaxed_in": "r²SCAN", "starting_structure": "a calculated one from the Open Quantum Materials Database"}, "values": {"unscreened_plasma_energy_of_free_electrons_eV": 4.0, "least_unscreened_plasma_energy_over_polarisations_eV": 1.84, "polarisation_of_plasmon_and_onset": "along a", "lowest_plasmon_eV": 20.7, "interband_onset_eV": null, "reflectance_percent": {"450 nm": 43, "550 nm": 43, "633 nm": 50, "650 nm": 50}, "permittivity_at_633_nm": {"ε1": 6.5, "ε2": 19}, "dip_in_reflectance": {"wavelength_nm": 490, "reflectance_percent": 41}, "interband_ε2": {"0.5 eV": 23, "0.75 eV": 20, "1 eV": 17, "1.25 eV": 16, "1.5 eV": 15, "2 eV": 18, "3 eV": 17, "5 eV": 10}, "colour_CIELAB": {"L*": 73, "a*": 5, "b*": 2, "C*": 6}, "sunlight_absorbed_by_an_opaque_piece_percent": 49, "daylight_through_a_10_nm_film_percent": 30, "width_of_hyperbolic_range_eV": 0.65, "absorption_of_a_small_sphere_in_water_um2_per_um3": {"400 to 700 nm": 13, "700 to 1350 nm": 5.2}, "mean_interband_ε2_from_800_to_2500_nm": 18}, "ground_state": {"method": "r²SCAN", "program": "dft", "energy_above_hull_meV_per_atom": 0, "magnetic_order": "none"}, "notes_on_the_results": {"notes": ["The free electrons' plasma energy is 4.00 eV (6.4 along a, 1.8 along b and 1.9 along c). The plasmon is given for light polarised along a, where the crystal conducts best. That polarisation's ε₁ first rises through zero at 2.38 eV, but with an ε₂ of 9.0 that is too damped to count as a plasmon. The lowest zero that is sharp, or has little loss, is the plasmon at 20.70 eV.", "Up to 8 eV, the mean ε₂ of the transitions between bands has local peaks of 19 at 1.9 eV and 17 at 3.0 eV. For light polarised along a, the ε₂ of the transitions between bands is already over 1 at 0.3 eV, the lowest energy that is looked at, so no onset is given. A clear window, in which it stays under 1 just above the plasmon, is looked for only where the plasmon lies under 5 eV.", "At 633 nm, by axis, ε is −0.87 + 13i along a, 10 + 24i along b and 10 + 21i along c. Depending on the polarisation, it reflects 48% along a, 52% along b and 49% along c, a contrast of 4 points.", "The absorption of a small sphere of it in water has no strong, clear peak between 0.5 and 5 eV, but rises to 46 μm² per μm³ by 5 eV. The sphere's plasmon needs ε₁ near −3.5 and a small ε₂.", "From 0.66 eV to 1.31 eV the crystal is hyperbolic: ε₁ is negative for one polarisation and positive for another, and in both larger in size than ε₂. The loss matters least at 0.92 eV, where ε is −39 + 20i along a, 19 + 17i along b and 21 + 19i along c. Its lower end is set by the positive ε₁, and just beyond it ε is 20 + 20i along c. Its upper end is set by the negative ε₁, and just beyond it ε is −13 + 13i along a."]}, "run_times": {"this_property": ["r²SCAN single point with independent-particle optics (9 atoms, 420 k-points, 210-point k-mesh for the optics, 147 bands, k·p interpolation between the k-points): 1.8 min on 4 vCPUs (AMD EPYC)."]}}